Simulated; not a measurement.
{"formula": "MgHfF6", "space_group": "Fm-3m", "property": "surface energy and band edges", "of": {"face": "(1 0 0)", "termination": "half a plane of F, with MgHfF4 at 2.00 Å beneath it as cut"}, "method": {"name": "r²SCAN on a slab, with HSE06 for the band edges that are marked so", "program": "dft", "known_error": "In our tests on ten faces, ionisation energies were on average 0.4 eV off in HSE06 and 0.8 in r²SCAN, and up to 1.1 and 1.7 too low (MgO), and seven faces' affinities 0.3 and 0.4 eV off on average, and up to 0.9 and 1.2; the surface energy is untested."}, "notes": ["The band edges are the crystal's own, and leave out the face's states in the gap.", "The cut leaves half of one plane on each side, and a face that ends in a whole plane can have very different values.", "The cut breaks 6.3 Mg–F (1.98 Å) bonds per nm², for the two new faces together.", "The slab is bare and stoichiometric. A learned potential (PET-OMat) chose its cut and starting positions, from which r²SCAN relaxed it, with its middle held. A reconstruction may have been missed.", "The values leave out spin–orbit coupling.", "The remaining notes are on the crystal's structure and ground state.", "The gap of a halide in r²SCAN is typically 25 to 35% too narrow, by our tests."], "caution": "Some of these results are doubtful; see the notes after them.", "structure": {"cell": {"a": 7.952}, "sites": [["Mg", "4a", 0, 0, 0], ["Hf", "4b", 0.5, 0.5, 0.5], ["F", "24e", 0.2486, 0, 0]], "relaxed_in": "r²SCAN", "starting_structure": "a calculated one, made by putting other elements into a structure from the Materials Project or the Crystallography Open Database and relaxing it with the learned potential PET-OMat", "slab": {"atoms": 40, "thickness_A": 19.9, "surface_cell": {"a": 5.62, "b": 5.62, "gamma": 90.0}}}, "values": {"surface_energy_J_per_m2": 0.42, "ionisation_energy_eV": 10.79, "electron_affinity_eV": 2.43, "ionisation_energy_hse06_eV": 11.97, "electron_affinity_hse06_eV": 2.24, "gap_at_face_eV": 7.96, "filled_surface_states_above_valence_top_eV": 0.41, "tensile_surface_stress_averaged_over_directions_N_per_m": 0.9, "outer_atoms_move_out_from_slab_middle_A": {"F": 0.05}}, "ground_state": {"method": "r²SCAN", "program": "dft", "energy_above_hull_meV_per_atom": 0, "magnetic_order": "none"}, "notes_on_the_results": {"notes": ["The gap is wider than any in our tests, so the band edges may be off by more than in those."]}, "run_times": {"this_property": ["The learned potential PET-OMat, first guess at the structure, which DFT may not use (8 atoms): 10 s on 4 vCPUs (AMD EPYC).", "The learned potential PET-OMat, screening and relaxations of candidate slabs, 2 runs (at most 128 atoms): 2.2 min (1 face) and 9.7 min (8 faces) on 16 vCPUs (AMD EPYC).", "r²SCAN relaxation in a fixed cell (24 atoms, 9 k-points, cell with vacuum, 5 steps): 13 s on 4 vCPUs (Intel Xeon).", "r²SCAN relaxation in a fixed cell, 2 runs (9 k-points, cell with vacuum): 14 s (40 atoms, 5 steps) and 85 s (48 atoms, 14 steps) on 16 vCPUs (AMD EPYC).", "r²SCAN single point, 5 runs: from 6 s (8 atoms, 112 k-points) to 38 s (40 atoms, 16 k-points, cell with vacuum) on 4 vCPUs (Intel Xeon), summing to 81 s.", "r²SCAN single point (48 atoms, 9 k-points, cell with vacuum): 21 s on 16 vCPUs (AMD EPYC).", "r²SCAN single point with band energies (40 atoms, 16 k-points, bands at 17 k-points, cell with vacuum): 28 s on 16 vCPUs (AMD EPYC).", "r²SCAN single point with band energies (8 atoms, 4×4×4 k-mesh, bands at 1 k-point): 3 s on 4 vCPUs (Intel Xeon).", "HSE06 single point, 2 runs: 7 s (8 atoms, 4×4×4 k-mesh) and 22 s (24 atoms, 9 k-points, cell with vacuum) on 16 vCPUs (AMD EPYC).", "Together these used 4.1 vCPU-hours.", "These runs were for 2 cuts of its faces together."]}}